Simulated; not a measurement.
{"formula": "AlIrF6", "space_group": "R-3", "property": "band gap under pressure", "method": {"name": "r²SCAN, from cells of slightly less and more volume with the shape and atoms relaxed, at 0 K", "program": "dft", "known_error": "In our tests of r²SCAN on nine mostly stiff crystals without moments, the gap's dE/d ln V was on average 1.0 eV from the measured one and its dE/dP 7 meV per GPa, though a soft crystal's error per GPa can be many times that."}, "notes": ["The slopes leave out spin–orbit coupling, which can change them.", "The remaining notes are on the crystal's structure and ground state.", "In our tests on compounds of Rh, Ir, Pd, Pt or Au with oxygen or a halogen, the gap in r²SCAN was typically 30 to 50% narrower than HSE06's, which may itself be too wide.", "With spin–orbit coupling a gap in r²SCAN is usually too narrow, so it needn't be nearer the real one than the gap without."], "structure": {"cell": {"a": 4.876, "c": 13.167}, "sites": [["Al", "3a", 0, 0, 0], ["Ir", "3b", 0, 0, 0.5], ["F", "18f", 0.0216, 0.3722, 0.7454]], "relaxed_in": "r²SCAN", "starting_structure": "a calculated one from the Alexandria database"}, "values": {"gap_slope_with_pressure_meV_per_GPa": 56.4, "gap_slope_with_log_volume_eV": -2.86, "least_direct_gap_slope_with_log_volume_eV": -2.88, "hydrostatic_bulk_modulus_GPa": 50.7}, "ground_state": {"method": "r²SCAN", "program": "dft", "energy_above_hull_meV_per_atom": 38, "band_gap_eV": 2.88, "band_gap_with_spin_orbit_eV": 2.55, "magnetic_order": "none"}, "notes_on_the_results": {"notes": ["With 2% less and more volume (steps of 0.02 in ln V), and the shape and atoms relaxed, the pressure changes by +1.08 and −0.95 GPa, which is a bulk modulus of 50.7 GPa. Each 1% of volume changes a by 0.48% and c by 0.04%.", "The r²SCAN gap changes by +56 meV when squeezed and by −58 meV when stretched, so dE/d ln V is −2.86 eV and dE/dP is 56.4 meV per GPa.", "The gap stays direct, so the least direct gap has nearly the same slope."]}, "run_times": {"this_property": ["r²SCAN relaxation in a fixed cell, 7 runs (8 atoms, 432 k-points): from 5 s (1 step) to 9 s (4 steps) on 16 vCPUs (AMD EPYC), summing to 47 s.", "r²SCAN single point with band energies, 3 runs (8 atoms, 100 k-points, bands at 40 k-points): 6 to 7 s each on 4 vCPUs (AMD EPYC), summing to 20 s.", "Together these used 14 vCPU-minutes."]}}